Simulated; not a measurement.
{"formula": "Cs2Ac2NpSe6", "space_group": "C2/m", "property": "magnetic ordering temperature, exchange couplings and magnons", "method": {"name": "r²SCAN linear response, with a classical Monte Carlo", "program": "The DFT code and UppASD 6.0.2", "known_error": "Our tests had too few crystals with such spins to give its error."}, "notes": ["These values belong to the calculated collinear order, which may well not be the real one, and another order would have others.", "The spins are turned slightly, with all the electrons free to relax, and the energy is mapped on E = −Σ J e·e over pairs of unit vectors, so a positive J favours parallel spins.", "The response is on a k-mesh of 24 points, with 232 empty bands and a smearing of 0.05 eV.", "The Curie–Weiss temperature is much rougher than an ordering temperature, and can have the wrong sign where couplings compete.", "With the same couplings, quantum spins S would have mean-field and Curie–Weiss temperatures (S + 1)/S times as large as these classical ones.", "The remaining notes are on the crystal's structure and ground state.", "A partly filled 5f shell has several states in r²SCAN, and a calculation can end in one that is up to 0.1 eV per atom above the lowest, with another gap and another ranking of the magnetic orders.", "The ground state's moments on neptunium are the spins alone, without the orbital moments that spin–orbit coupling brings. The real moments on neptunium, and their order, may be quite different, or they may vanish.", "r²SCAN puts the filled 5f levels of neptunium too high and the empty ones too low, so the real gap may be much wider than r²SCAN's.", "With spin–orbit coupling a gap in r²SCAN+rVV10 is usually too narrow, so it needn't be nearer the real one than the gap without.", "r²SCAN+rVV10 can choose the wrong magnetic order, or give one to a crystal that really has none."], "caution": "Some of these results are doubtful; see the notes after them.", "structure": {"cell": {"a": 7.744, "b": 13.252, "c": 8.821, "beta": 107.38}, "sites": [["Cs", "4g", 0, 0.1724, 0], ["Ac", "4h", 0, 0.3343, 0.5], ["Np", "2c", 0, 0, 0.5], ["Se", "4i", 0.24, 0, 0.3106], ["Se", "8j", 0.2191, 0.155, 0.6894]], "relaxed_in": "r²SCAN+rVV10", "starting_structure": "a calculated one from the Alexandria database"}, "values": {"neel_temperature_K": null}, "ground_state": {"method": "r²SCAN+rVV10", "program": "dft", "energy_above_hull_meV_per_atom": 45, "magnetic_order": "antiferromagnetic"}, "notes_on_the_results": {"notes": ["Because of the f moments of Np, none of the figures below is given as a value.", "In this calculation it is an insulator. Its spins are Np 3.00 μB, with what they induce around them. Spin–orbit coupling is left out, and the functional describes the f moments of Np badly, so what follows may be far from the truth.", "The chief couplings in meV, each with the first atom's number of such neighbours and how their spins lie: Np–Np −0.08 (4 at 7.67 Å, half opposed), −0.06 (2 at 7.74 Å, opposed).", "All of one atom's couplings add up to: Np +0.11 meV. In such a sum each counts as positive where it favours this order. The model fades them out between 7 and 14 Å, and each sum is of the faded ones, though the chief couplings are given whole. Pairs that the crystal's symmetry relates have different couplings in this order, which no Heisenberg model on a rigid lattice would give. The couplings are therefore averaged, and then add up to: Np +0.10 meV. In the model, parallel spins lie 0.28 meV per spin above this order, with the structure held.", "Cooled in UppASD, the model ends in a spiral or canted state, 0.07 meV per spin below this order. That gain is 58.3% of the cooled state's energy. In that state the Np–Np pairs at 7.67 Å that are parallel in this order have a mean cosine of −0.81, and the Np–Np pairs at 7.74 Å that are opposed in this order have a mean cosine of +0.31. That is for the averaged couplings. With those that were calculated, a small turn lowers this order's energy markedly, so a canted state or another order may lie lower.", "In a classical Monte Carlo (UppASD) the cooled state orders at 0.42 K, against 0.95 K in mean field. That state isn't the collinear order that was calculated. Couplings from small turns may not hold so far from the calculated order, so they suggest only that turning some spins would lower it. The Curie–Weiss temperature is −1.8 K for these classical spins.", "In our tests this response put near neighbours' couplings up to about 4 meV too far in favour of the order that it started from. With couplings as weak as these, that can decide whether the order is stable, and raise its temperature and its magnons' energies and speeds.", "The remaining notes are on the crystal's structure and ground state.", "The ground state's band edges weren't searched for again with spin–orbit coupling, so its gap with that may be too wide."]}, "run_times": {"this_property": ["r²SCAN single point (22 atoms, 18 k-points, spin-polarised, light settings): 4.5 min on 16 vCPUs (Intel Xeon).", "r²SCAN single point with exchange couplings (22 atoms, 24 k-points, spin-polarised): 12 min on 32 vCPUs (Intel Xeon).", "UppASD, classical Heisenberg Monte Carlo temperature scan with the model's ground state (2 spins and 30 couplings per cell, supercells of some thousands of spins): 21 s on 16 vCPUs (AMD EPYC).", "Together these used 7.5 vCPU-hours."]}}